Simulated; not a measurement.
{"formula": "SnSbAs2", "space_group": "Cm", "property": "electric field gradients and quadrupole couplings", "method": {"name": "r²SCAN+rVV10", "program": "dft", "known_error": "In our tests on 74 crystals, 83 quadrupole couplings of various elements lay typically 10% from the measured ones, and within 25% four times in five, though small ones can be far off."}, "notes": ["The gradients are for atoms at rest. Vzz is the tensor's principal value of largest size. A coupling is the size of eQVzz/h, for the isotope's tabulated quadrupole moment Q (Stone, IAEA, INDC(NDS)-0833, 2021). A site's number counts its element's sites in the structure's order.", "Spin–orbit coupling is left out, which can move the gradients at and beside Sn and Sb. In our tests it moved some heavy elements' by next to nothing, and Bi's in Bi₂Se₃ by over half."], "caution": "Some of these results are doubtful; see the notes after them.", "values": {"sites": {"Sn": {"Vzz_1e21_V_per_m2": -3.32, "asymmetry": 0.11}, "Sb": {"Vzz_1e21_V_per_m2": -4.1, "asymmetry": 0.07, "isotope": "121Sb", "quadrupole_coupling_size_MHz": 53.8, "highest_NQR_line_MHz": 16.1}, "As1": {"Vzz_1e21_V_per_m2": 1.66, "asymmetry": 0.45, "Vzz_axis": "along a", "isotope": "75As", "quadrupole_coupling_size_MHz": 12.5, "highest_NQR_line_MHz": 6.46}, "As2": {"Vzz_1e21_V_per_m2": -8.43, "asymmetry": 0.05, "Vzz_axis": "towards a neighbouring Sn", "isotope": "75As", "quadrupole_coupling_size_MHz": 63.4, "highest_NQR_line_MHz": 31.7}}}, "structure": {"cell": {"a": 7.363, "b": 4.029, "c": 7.185, "beta": 112.33}, "sites": [["Sn", "2a", 0, 0, 0], ["Sb", "2a", 0.4985, 0, 0.496], ["As", "2a", 0.2881, 0, 0.7287], ["As", "2a", 0.7768, 0, 0.2245]], "relaxed_in": "r²SCAN+rVV10", "starting_structure": "a calculated one from the Alexandria database"}, "ground_state": {"method": "r²SCAN+rVV10", "program": "dft", "energy_above_hull_meV_per_atom": 30, "magnetic_order": "none"}, "notes_on_the_results": {"notes": ["By Löwdin's projections, As1's p orbital along the axis of Vzz holds 1.16 electrons, and the two across it 1.18 each on average; As2's p orbital along the axis of Vzz holds 1.26 electrons, and the two across it 1.15 each on average. These counts move charge from anions to cations, so they compare only between sites with like neighbours, and to about 0.03 electron. In our tests an imbalance of under 0.2 electron followed the gradient poorly.", "At Sn and Sb, a coarser mesh of k-points may change the gradient by up to a quarter, or by 0.04 × 10²¹ V/m² where it is small."]}, "run_times": {"this_property": ["r²SCAN+rVV10 single point with electric field gradients, 2 runs (4 atoms): 31 s (4,000 k-points) and 84 s (10,976 k-points) on 16 vCPUs (AMD EPYC).", "r²SCAN+rVV10 single point (4 atoms, 2,268 k-points): 25 s on 16 vCPUs (AMD EPYC).", "Together these used 37 vCPU-minutes."]}}